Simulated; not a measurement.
{"material": "amorphous B₃₅C₂₈N₂₅H₁₂ at 3.049 g/cm³", "family": "covalent amorphous films", "design": {"base": "B", "second": "H", "second_percent": 12, "third": "C", "third_percent": 28, "fourth": "N", "fourth_percent": 25, "packing": 96}, "nominal_atomic_percent": {"B": 35.0, "C": 28.0, "H": 12.0, "N": 25.0}, "method": "One cell of this glass, which learned potentials quenched from the melt and DFT then relaxed. One cell's values scatter about the glass's. Springs hindered gas molecules from forming while it was hot, and where there is Si they also hinder any O from bonding to C or H. The density is an input. So fast a quench leaves far more dangling bonds than a real film has, and the composition may really crystallise or unmix. VASP then calculated the cells in r²SCAN+rVV10 at one k-point, without spin. A cell counts as relaxed if no force is over 0.15 eV/Å. A learned potential proposes how the ions follow a strain or a field, and directions in which it slides are pinned. That can leave one cell's modulus a fifth too high. The moduli are Voigt's averages, an upper bound. Neighbours are counted within 0.4 Å of the sum of their covalent radii but not across four-membered rings, and their means are over the atoms other than hydrogen. The mean bond length averages each kind of bond's median, and leaves out bonds to hydrogen. The formation energy is from the elements' crystals and molecules, whose runs had their own cutoff and k-meshes, with no correction. The electrons' responses are plain r²SCAN's. The spectrum is of independent electrons on a finer mesh, with the empty bands raised by HSE06's shift. The index is at 633 nm, from ε∞ in a finite field, with that spectrum's dispersion. A defect's absorption can pull a cell's index below √ε∞.", "check_against_measurements": {"summary": "Against measurements on deposited films, at their measured densities, this method's mean error, and its root-mean-square error in a change, were: Young's modulus 15% high and 31% (9 cases, and 4 with no value); index 31% high and 76% (10 cases, and 7 with no value); dielectric constant κ 4% low and 23% (13 cases, and 1 with no value). Over amorphous materials of all sorts, they were 1% high and 2% for 50 bond lengths, and 1% high and 13% for 53 coordination numbers. The index did no better than predicting no change. No formation energy or thermal conductivity was compared.", "properties": {"Young's modulus": {"bar": "missed, with an error in a change of 31%, against a bar of 22% and 143% for predicting no change", "least_change_taken_as_resolved": "37%"}, "dielectric constant κ": {"bar": "missed, with an error in a change of 23%, against a bar of 15% and 40% for predicting no change", "least_change_taken_as_resolved": "27%"}, "mean bond length": {"bar": "missed, with an error in a change of 2.7% among films, against a bar of 2% and 22% for predicting no change", "least_change_taken_as_resolved": "4%"}, "mean coordination number": {"bar": "missed, with an error in a change of 13% (15% among films), against a bar of 10% and 69% for predicting no change", "least_change_taken_as_resolved": "17%"}}, "failed": {"refractive index": "an error in a change of 76%, against a bar of 3.5% and 18% for predicting no change"}}, "atoms_in_the_cell": {"B": 38, "C": 30, "H": 13, "N": 27}, "density_g_per_cm3": 3.049, "youngs_modulus_gpa": 563.099, "mean_coordination": 3.895, "mean_bond_length_angstrom": 1.538, "formation_energy_ev_per_atom": -0.136, "pressure_gpa": 27.48, "refractive_index": 2.8, "bulk_modulus_gpa": 332.988, "shear_modulus_gpa": 231.127, "electronic_dielectric_constant": 6.662, "hse06_gap_between_levels_at_gamma_ev": 1.688, "failures": ["It gave no ions' response. The learned potential, which proposes the ions' moves, kept sliding into other minima."], "structure_from_the_learned_potential": {"cubic_cell_side_angstrom": 8.586, "positions_angstrom": {"B": [[4.473, 5.0, 6.004], [6.04, 5.623, 0.397], [6.981, 5.186, 6.431], [5.447, 7.184, 7.156], [4.775, 2.664, 3.686], [3.796, 5.385, 8.295], [2.657, 5.917, 1.376], [8.234, 4.441, 8.28], [3.185, 5.723, 3.827], [7.075, 7.422, 5.161], [5.639, 4.954, 4.25], [6.445, 6.514, 2.723], [1.746, 0.72, 0.611], [7.829, 4.937, 4.249], [3.778, 2.755, 7.31], [2.55, 4.165, 3.352], [7.683, 2.456, 0.892], [3.397, 2.71, 5.147], [0.898, 6.409, 5.373], [5.093, 1.964, 1.36], [7.965, 0.106, 8.375], [5.017, 8.148, 0.87], [6.663, 3.975, 2.308], [2.519, 2.486, 2.331], [4.979, 0.601, 5.346], [5.93, 2.795, 5.972], [1.629, 7.49, 2.935], [5.231, 7.611, 2.528], [4.336, 4.24, 1.858], [7.909, 6.294, 0.943], [0.228, 0.08, 6.091], [1.076, 7.004, 7.903], [0.101, 8.308, 3.532], [0.242, 1.344, 2.574], [5.839, 3.657, 8.443], [3.084, 7.17, 6.444], [0.201, 2.897, 3.194], [5.305, 1.202, 7.707]], "C": [[0.026, 1.615, 6.124], [0.361, 2.128, 7.542], [2.471, 7.367, 1.624], [1.716, 1.224, 2.002], [0.437, 5.813, 0.077], [7.172, 1.733, 5.56], [2.869, 3.041, 8.553], [7.539, 0.467, 2.604], [7.161, 7.649, 0.628], [6.458, 0.339, 5.09], [8.576, 5.059, 5.544], [3.094, 7.616, 4.931], [0.824, 3.937, 6.173], [0.843, 4.324, 1.636], [4.812, 1.476, 2.738], [3.959, 8.49, 4.416], [2.318, 1.782, 5.69], [1.854, 1.831, 8.111], [1.029, 2.516, 5.506], [6.711, 8.041, 1.981], [3.426, 0.005, 7.192], [4.214, 0.254, 3.033], [1.596, 5.116, 0.657], [3.607, 2.901, 1.31], [3.848, 7.966, 1.881], [2.126, 4.608, 6.751], [1.484, 0.444, 3.183], [2.822, 1.416, 7.029], [2.462, 4.462, 8.219], [0.047, 7.688, 4.962]], "H": [[6.904, 1.214, 3.057], [0.399, 7.134, 2.689], [3.443, 8.427, 8.25], [2.179, 0.837, 5.232], [2.336, 4.779, 4.387], [7.475, 7.059, 7.013], [4.692, 6.648, 4.734], [1.988, 0.839, 4.014], [6.515, 0.42, 4.045], [3.547, 6.288, 0.484], [0.888, 2.497, 4.405], [7.375, 2.169, 4.59], [0.368, 5.145, 2.222]], "N": [[5.375, 3.992, 3.078], [4.406, 5.676, 4.634], [3.396, 3.933, 6.182], [4.269, 6.166, 7.007], [3.318, 5.176, 2.467], [4.883, 4.715, 0.493], [6.84, 5.499, 1.682], [5.334, 2.649, 7.404], [1.768, 7.887, 0.466], [1.846, 6.3, 6.61], [4.867, 0.094, 6.804], [5.906, 4.357, 5.686], [3.251, 2.935, 3.686], [7.986, 1.516, 8.442], [7.723, 3.82, 3.384], [4.836, 2.2, 5.14], [2.21, 6.787, 4.146], [1.434, 3.567, 2.64], [0.188, 8.078, 7.369], [6.691, 6.705, 6.436], [8.485, 3.625, 0.938], [6.337, 2.92, 1.194], [6.823, 6.06, 4.048], [5.246, 0.883, 0.417], [6.794, 4.763, 7.931], [0.098, 3.49, 7.284], [5.814, 7.124, 0.056]]}}, "structure_relaxed_by_dft": {"cubic_cell_side_angstrom": 8.586, "positions_angstrom": {"B": [[4.512, 5.071, 5.979], [6.041, 5.651, 0.395], [6.992, 5.198, 6.428], [5.459, 7.191, 7.156], [4.778, 2.656, 3.69], [3.793, 5.402, 8.307], [2.634, 5.894, 1.41], [8.245, 4.436, 8.263], [3.175, 5.708, 3.831], [7.079, 7.433, 5.165], [5.635, 4.95, 4.241], [6.373, 6.429, 2.748], [1.693, 0.682, 0.666], [7.835, 4.92, 4.209], [3.921, 3.131, 7.341], [2.543, 4.142, 3.371], [7.669, 2.452, 0.848], [3.472, 2.741, 5.233], [0.879, 6.378, 5.366], [5.069, 1.977, 1.365], [7.985, 0.107, 8.321], [4.965, 8.161, 0.832], [6.644, 3.952, 2.318], [2.518, 2.463, 2.343], [4.977, 0.616, 5.357], [5.986, 2.817, 5.955], [1.651, 7.489, 2.965], [5.312, 7.695, 2.49], [4.306, 4.221, 1.852], [7.923, 6.309, 0.959], [0.253, 0.082, 6.049], [1.065, 6.987, 7.921], [0.08, 8.229, 3.488], [0.241, 1.348, 2.572], [5.863, 3.679, 8.476], [3.09, 7.106, 6.455], [0.17, 2.891, 3.15], [5.277, 1.231, 7.696]], "C": [[0.049, 1.61, 6.089], [0.312, 2.123, 7.509], [2.449, 7.344, 1.661], [1.732, 1.203, 2.046], [0.428, 5.795, 0.066], [7.196, 1.735, 5.539], [2.887, 2.959, 8.473], [7.507, 0.52, 2.551], [7.167, 7.666, 0.601], [6.454, 0.335, 5.088], [0.013, 5.04, 5.493], [3.092, 7.612, 4.956], [0.842, 3.932, 6.146], [0.837, 4.325, 1.651], [4.822, 1.47, 2.739], [3.96, 8.489, 4.429], [2.39, 1.777, 5.815], [1.793, 1.745, 8.122], [1.093, 2.516, 5.503], [6.661, 8.23, 1.854], [3.389, 8.533, 7.243], [4.247, 0.228, 3.041], [1.602, 5.088, 0.67], [3.591, 2.861, 1.291], [3.855, 7.931, 1.874], [2.104, 4.666, 6.756], [1.441, 0.436, 3.234], [2.539, 1.13, 7.053], [2.444, 4.427, 8.205], [0.043, 7.664, 4.95]], "H": [[6.92, 1.219, 3.127], [0.378, 7.098, 2.7], [3.426, 8.311, 8.296], [2.624, 0.98, 5.117], [2.33, 4.769, 4.411], [7.489, 7.067, 7.005], [4.657, 6.685, 4.702], [1.788, 0.82, 4.148], [6.428, 0.398, 4.034], [3.514, 6.33, 0.455], [1.073, 2.522, 4.415], [7.381, 2.163, 4.557], [0.369, 5.14, 2.256]], "N": [[5.354, 3.991, 3.075], [4.411, 5.697, 4.612], [3.445, 4.019, 6.198], [4.284, 6.179, 7.014], [3.293, 5.153, 2.484], [4.877, 4.737, 0.514], [6.84, 5.528, 1.693], [5.334, 2.697, 7.384], [1.728, 7.861, 0.5], [1.86, 6.229, 6.596], [4.819, 0.126, 6.795], [5.925, 4.38, 5.673], [3.251, 2.91, 3.752], [7.926, 1.52, 8.38], [7.689, 3.791, 3.382], [4.873, 2.21, 5.154], [2.219, 6.782, 4.154], [1.43, 3.559, 2.666], [0.228, 8.08, 7.34], [6.696, 6.715, 6.433], [8.5, 3.598, 0.925], [6.327, 2.92, 1.194], [6.81, 6.059, 4.037], [5.204, 0.913, 0.396], [6.792, 4.775, 7.934], [0.093, 3.492, 7.256], [5.821, 7.147, 0.042]]}}, "run_times": ["melt and quenches on learned NEPs in LAMMPS, and an anneal on PET-MAD-S 1.6, 6 runs (108 to 109 atoms): 4,833 to 7,105 s each on 4 vCPUs (AMD EPYC, Intel Xeon).", "r²SCAN+rVV10 relaxation in VASP, 6 runs (108 to 109 atoms): 383 to 796 s each on 16 vCPUs (AMD EPYC, Intel Xeon).", "r²SCAN response to a field in VASP, 3 runs (108 atoms): 406 to 604 s each on 16 vCPUs (AMD EPYC).", "r²SCAN+rVV10 force constants in VASP (108 atoms): 702 s on 16 vCPUs (AMD EPYC).", "r²SCAN+rVV10 elastic constants in VASP, 4 runs (108 to 109 atoms): 422 to 1,240 s each on 16 vCPUs (AMD EPYC, Intel Xeon).", "HSE06 levels in VASP, 4 runs (108 to 109 atoms): 52 to 80 s each on 16 vCPUs (AMD EPYC, Intel Xeon).", "r²SCAN optical spectrum in VASP, 4 runs (108 to 109 atoms): 180 to 282 s each on 16 vCPUs (AMD EPYC, Intel Xeon).", "r²SCAN response to a field in VASP, with no result: 49 s on 16 vCPUs (Intel Xeon).", "r²SCAN+rVV10 force constants in VASP, with no result, 2 runs: 269 to 414 s each on 16 vCPUs (AMD EPYC, Intel Xeon).", "r²SCAN+rVV10 elastic constants in VASP, with no result, 2 runs: 392 to 576 s each on 16 vCPUs (AMD EPYC, Intel Xeon)."]}